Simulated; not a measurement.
{"formula": "ErHP4O12", "space_group": "P2_1/c", "property": "refractive index and optical absorption", "method": {"name": "r²SCAN by independent particles, moved to HSE06's gap, without excitons, local fields, phonons or spin–orbit coupling", "program": "our DFT code", "known_error": "We have no test with 4f electrons held in the core, and in our tests on 54 other crystals with direct gaps over 1.2 eV, it missed the refractive index measured below the gap by 3% on average."}, "notes": ["The 4f electrons of Er are held in the core, so every transition from or to them is missing, and the real crystal can absorb light below these onsets.", "The onsets share the error of HSE06's gap. In our tests on 19 crystals other than halides to which it gave over 6 eV, HSE06 missed the measured gap, mostly an edge of absorption, by 0.65 eV on average, and was usually too narrow.", "The remaining notes are on the crystal's structure and ground state.", "Er is calculated as trivalent, with its 4f electrons held in the core, so their moment and levels are left out. Its PAW file is pslibrary's, regenerated with an added f projector that was set by agreement with VASP.", "The gap in r²SCAN is usually too narrow, but the 4f levels that are left out, above all Pr's and Tb's, can really lie inside a wide gap, and make the real one narrower still."], "values": {"refractive_index_at_long_wavelengths": 1.58, "electronic_permittivity": 2.5, "refractive_index_at_589_nm": 1.59, "refractive_index_at_589_nm_by_polarisation": {"along b": 1.58, "at 42° from a": 1.59, "at 31° from c": 1.6}, "birefringence_at_long_wavelengths": 0.012, "birefringence_at_589_nm": 0.013, "abbe_number": 82, "onset_of_direct_absorption_at_1_per_μm_eV": 8.4, "onset_above_band_gap_eV": 0.68, "onset_of_direct_absorption_at_10_per_μm_eV": 9.14, "direct_absorption_at_589_nm_per_μm": 0, "efficiency_of_an_ideal_solar_cell_0.5_μm_thick_by_direct_absorption_percent": 0.0}, "structure": {"cell": {"a": 13.615, "b": 7.111, "c": 9.575, "beta": 101.13}, "sites": [["Er", "4e", 0.2304, 0.0558, 0.0603], ["H", "4e", 0.2896, 0.6375, 0.9432], ["P", "4e", 0.0954, 0.1052, 0.7133], ["P", "4e", 0.1127, 0.7146, 0.794], ["P", "4e", 0.3981, 0.1528, 0.8103], ["P", "4e", 0.4009, 0.6782, 0.1248], ["O", "4e", 0.0141, 0.6786, 0.856], ["O", "4e", 0.0829, 0.6166, 0.1855], ["O", "4e", 0.1163, 0.1405, 0.8696], ["O", "4e", 0.1357, 0.5505, 0.7093], ["O", "4e", 0.1648, 0.1753, 0.6237], ["O", "4e", 0.1914, 0.7254, 0.4183], ["O", "4e", 0.3336, 0.6838, 0.6729], ["O", "4e", 0.336, 0.0806, 0.9093], ["O", "4e", 0.3584, 0.208, 0.1992], ["O", "4e", 0.3545, 0.5745, 0.9863], ["O", "4e", 0.4433, 0.5245, 0.2381], ["O", "4e", 0.4998, 0.2305, 0.9066]], "relaxed_in": "r²SCAN", "starting_structure": "a calculated one from the Materials Project"}, "ground_state": {"method": "r²SCAN", "program": "our DFT code", "energy_above_hull_meV_per_atom": 0, "magnetic_order_without_4f_moments": "none"}, "notes_on_the_results": {"notes": ["Every transition is moved up by 1.20 eV, which makes the least direct gap 7.74 eV, as in HSE06. That is also its band gap, to within 0.02 eV.", "The transition across r²SCAN's least direct gap, at Γ, is weak: its Kane energy 2|p|²/m is 0.02 eV, as a mean over polarisations. That is summed over the 2 transitions within about 0.03 eV of the lowest. The first transition at that point whose mean Kane energy is 1 eV or more lies 1.25 eV higher.", "Direct absorption that is under 1 per μm, but can still matter in a thick piece, begins at the least direct gap of 7.74 eV.", "Some polarisation reaches 1 per μm at 8.33 eV, and at 8.62 eV all of them do, a spread of 0.30 eV. The first polarisation lies along b and the last at 3° from a, 90° apart.", "Up to 15 eV, the mean ε₂, smoothed by 0.1 eV, has a peak of 3.1 at 11.7 eV."]}, "run_times": {"this_property": ["Our DFT code, HSE06 single point with band energies (72 atoms, 9 k-points, bands at 9 k-points): 9.9 min on 32 vCPUs (Intel Xeon).", "Our DFT code, r²SCAN single point with independent-particle optics (72 atoms, 18 k-points, 456 bands, k·p interpolation between the k-points): 93 s on 16 vCPUs (Intel Xeon).", "Our DFT code, r²SCAN single point with independent-particle optics (72 atoms, 18 k-points, 1 k-point for the optics, 171 empty bands): 81 s on 16 vCPUs (Intel Xeon).", "Together these used 6.1 vCPU-hours."]}}